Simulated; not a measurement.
{"formula": "PuBr3", "space_group": "C2/m", "property": "phonon spectrum", "method": {"name": "harmonic phonons by finite displacements in r²SCAN+rVV10", "program": "The DFT code for the forces and phonopy 4.13 for the interpolation, with our own scripts for the force constants and sums", "known_error": "Our tests against measurement had no spectrum whose electrons changed their state."}, "notes": ["Wavevectors q are in the reciprocal axes of the conventional cell.", "The vibrations are calculated without spin–orbit coupling, which can shift them with such heavy atoms.", "We haven't tested the vibrations of any compound of Np, Pu, Am or Cm against measurement.", "The remaining notes are on the crystal's structure and ground state.", "A partly filled 5f shell has several states in r²SCAN, and a calculation can end in one that is up to 0.1 eV per atom above the lowest, with another gap and another ranking of the magnetic orders.", "r²SCAN puts the filled 5f levels of plutonium too high and the empty ones too low, so the real gap may be much wider than r²SCAN's, as it was by 1.5 to 2 eV in our tests of three dioxides.", "r²SCAN+rVV10 can choose the wrong magnetic order, or give one to a crystal that really has none."], "caution": "Some of these results are doubtful; see the notes after them.", "structure": {"cell": {"a": 12.681, "b": 4.083, "c": 9.132, "beta": 90.47}, "sites": [["Pu", "4i", 0.2405, 0, 0.2483], ["Br", "4i", 0.1454, 0, 0.5661], ["Br", "4i", 0.1461, 0, 0.9335], ["Br", "4i", 0.4211, 0, 0.7497]], "relaxed_in": "r²SCAN+rVV10", "starting_structure": "a calculated one from the Materials Project"}, "values": {"has_imaginary_modes": null, "highest_frequency_cm-1": null, "mean_frequency_cm-1": null, "zero_point_energy_meV_per_atom": null, "vibrational_entropy_J_per_K_mol_atoms": null, "isochoric_heat_capacity_J_per_K_mol_atoms": null}, "ground_state": {"method": "r²SCAN+rVV10", "program": "dft", "energy_above_hull_meV_per_atom": 0, "magnetic_order": "ferromagnetic", "kind_of_order_is_decided_in_this_method": false}, "notes_on_the_results": {"notes": ["The spectrum isn't settled, since shifts of the atoms by about 0.003 Å changed the energy or the moments by more than harmonic forces allow.", "So the following numbers, which the forces give all the same, don't count as values. They may be far off, and show neither that the crystal is stable nor that it would distort. They were found by frozen waves at 6 distinct wavevectors, interpolated by phonopy from a superlattice that is at least 8 Å across. The lowest mode is 340i cm⁻¹ at q = (1/2, 1/2, 1/2).", "At Γ the optical modes are at 114i, 105i, 39, 47, 57, 71, 81, 91, 98, 109, 112, 118, 124, 129, 131, 135, 141, 157, 158, 181 and 189 cm⁻¹. That is without the field of a longitudinal wave, with which the highest is 190 cm⁻¹. The whole spectrum's top is 252 cm⁻¹.", "On the zone's boundary, where a wave doubles the cell, the lowest mode at each point is 340i cm⁻¹ at q = (1/2, 1/2, 1/2), 329i cm⁻¹ at q = (1/2, 1/2, 0), 170i cm⁻¹ at q = (0, 0, 1/2), 145i cm⁻¹ at q = (1, 0, 1/2) and 114i cm⁻¹ at q = (1, 0, 0).", "With every imaginary mode, which is 19.8% of all, taken as a real one of the same size, the sums over the zone give a mean frequency of 123 cm⁻¹, a zero-point energy of 22.8 meV per atom, and at 298 K an entropy of 42.1 and a heat capacity of 24.1 J/(K·mol of atoms).", "The remaining notes are on the crystal's structure and ground state.", "The ground state's moments on plutonium are the spins alone, without the orbital moments that spin–orbit coupling brings. The real moments on plutonium, and their order, may be quite different, or they may vanish.", "The magnetic order is undecided, since the lowest states are too close to rank with confidence.", "The gap depends on the order: in r²SCAN+rVV10 and on the same k-points, another state, with opposed spins and no net moment, has a gap that is 0.05 eV wider."]}, "run_times": {"this_property": ["r²SCAN+rVV10 single point, 65 runs (spin-polarised): from 2.9 min (8 atoms, 240 k-points) to 66 min (16 atoms, 120 k-points) on 16 vCPUs, summing to 41 h.", "r²SCAN+rVV10 single point, with its SCF unconverged (8 atoms, 240 k-points, spin-polarised): 18 min on 16 vCPUs (AMD EPYC).", "PBEsol+U single point, 4 runs (8 atoms, spin-polarised): from 10 s (24 k-points, light settings) to 2.0 min (40 k-points) on 4 vCPUs (AMD EPYC), summing to 2.7 min.", "PBEsol+U search for the lowest filling of the orbitals, 2 runs (8 atoms, 12 k-points, spin-polarised, light settings): 9 to 58 s each on 4 vCPUs (AMD EPYC).", "PBEsol+U relaxation (8 atoms, 40 k-points, spin-polarised, 19 steps): 4.3 min on 4 vCPUs (AMD EPYC).", "PBEsol+U relaxation (8 atoms, 162 k-points, spin-polarised, 2 steps): 40 s on 16 vCPUs (AMD EPYC).", "PBEsol+U single point with band energies (8 atoms, 162 k-points, bands at 90 k-points, spin-polarised): 20 s on 16 vCPUs (AMD EPYC).", "PBEsol+U single point with band energies (8 atoms, 162 k-points, bands at 10 k-points, spin-polarised): 44 s on 4 vCPUs (AMD EPYC).", "PBEsol+U DFPT permittivity and Born charges with their ground state (8 atoms, 81 k-points, 160-point k-mesh for the field's response in a reduced basis, 864-point k-mesh for the sum of the electric susceptibility, spin-polarised): 4.0 min on 16 vCPUs (AMD EPYC).", "phonopy, phonon spectrum and thermal properties from given force constants (8 atoms): 2 s on 4 vCPUs (AMD EPYC).", "Together these used 665 vCPU-hours."]}}